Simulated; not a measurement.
{"formula": "ZrSi2O6", "space_group": "C2/c", "property": "point defect", "of": {"defect": "Zr on Si's site"}, "method": {"name": "HSE06 supercell at one k-point, with the atoms held where r²SCAN left them after a search in PBEsol, and corrected for its size", "program": "VASP 6.6.1, with our DFT code for the band gap and the permittivities, and pydefect 0.10.1 for the correction", "known_error": "This sort of defect wasn't checked systematically, but donors' levels deeper than 0.1 eV were 0.3 eV from measured ones on average, and anion vacancies' 0.5 eV; it binds localised holes less deeply than our study in r²SCAN, by up to 2 eV in the widest gaps."}, "notes": ["Charges from +4 to −2 were calculated, in a supercell of 72 atoms whose images lie 9.9 Å apart. There, at one mean-value k-point, away from Γ, VASP relaxed 25 defect structures with PBEsol, and then, with r²SCAN, the best at each charge that the defect held. A relaxation stops, often at its first step in the second functional, once it is predicted to gain under 4 meV more in the first or 8 meV in the second, and that gain is counted. One that runs out of steps may have up to 50 meV left. The size correction (after Kumagai and Oba) uses a static permittivity of 6.6 to 8.1 by axis.", "An electron that might trap itself beside it wasn't sought.", "The remaining notes are on the crystal's structure and ground state.", "The gap in r²SCAN is typically 20 to 30% too narrow, by our tests."], "caution": "Some of these results are doubtful; see the notes after them.", "values": {"stable_charges": null, "transition_levels": null}, "structure": {"cell": {"a": 9.901, "b": 9.202, "c": 5.373, "beta": 109.2}, "sites": [["Zr", "4e", 0, 0.1175, 0.25], ["Si", "8f", 0.2011, 0.4208, 0.2432], ["O", "8f", 0.1228, 0.0643, 0.6418], ["O", "8f", 0.1447, 0.2553, 0.2124], ["O", "8f", 0.1442, 0.4998, 0.9595]], "relaxed_in": "r²SCAN", "starting_structure": "a calculated one from the Alexandria database"}, "ground_state": {"method": "r²SCAN", "program": "our DFT code", "energy_above_hull_meV_per_atom": 58, "magnetic_order": "none"}, "notes_on_the_results": {"notes": ["VASP then ran HSE06 on seven of the defect's structures and on the perfect cell, with the atoms held. Those are the states that were stable in r²SCAN or might become so, with any other spin that lay lowest in PBEsol but that neither of the two could hold, and the hybrid hasn't tested any other charge. The valence-band top is the perfect cell's highest level, moved by r²SCAN's step from its k-point to the true top, and the gap of 6.8 eV is HSE06's by our DFT code.", "Its levels in HSE06 aren't settled, since the study in r²SCAN, with self-interaction taken out, traps a hole on it, and the hybrid binds it less than that study does, and by under 0.6 eV if at all, on a structure from that study.", "Counting from the valence-band top, the study from r²SCAN's energies, in the same gap, has (+3/+1) unsettled at 0.70 eV; (+1/0) at 1.20 eV; (0/−1) at 6.17 eV. That study's energy at a charge of +1 isn't plain r²SCAN's, whose self-interaction tends to spread a carrier. The trapped hole's energy is taken from its orbital, as calculated in the same structure without that carrier. Not all of that study's levels are settled.", "These further numbers aren't settled. By HSE06's own states, at +4, +3, +2, +1, 0, −1 and −2, the metastable (+1/0) lies 0.39 eV above the valence-band top, (+3/0) lies 0.85 eV above the valence-band top and (0/−1) lies 0.50 eV below the conduction-band bottom."]}, "run_times": {"this_property": ["Our DFT code, r²SCAN single point (18 atoms, 45 k-points): 8 s on 4 vCPUs (Intel Xeon 6975P-C).", "Our DFT code, HSE06 single point with band energies (18 atoms, 24 k-points, bands at 3 k-points): 52 s on 16 vCPUs (Intel Xeon).", "Our DFT code, r²SCAN single point with band energies (18 atoms, 90 k-points, bands at 4 k-points): 53 s on 4 vCPUs (AMD EPYC 7R43).", "Our DFT code, r²SCAN DFPT Γ-point phonons, permittivity and Born charges with their ground state (18 atoms, 45 k-points, further k-points of its own for the field's response): 26 s on 16 vCPUs (AMD EPYC).", "pydefect, finite-size charge corrections, 40 runs: 1 to 4 s each on 4 vCPUs, summing to 95 s.", "Its runs, timed or not, include those on the perfect crystal, and the semilocal search for the defect's structures."]}}